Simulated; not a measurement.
{"formula": "CrNi7", "space_group": "Fm-3m", "property": "magnetic moments under pressure", "method": {"name": "r²SCAN, from cells of slightly less and more volume with the shape and atoms relaxed, at 0 K", "program": "dft", "known_error": "In our tests of r²SCAN on three strongly magnetic metals, the net moment's fall with pressure was within 12% of the measured one in two of them, but three times too small in YFe₂, and in 29 crystals whose d ln m/d ln V was 1 or more, another meta-GGA found no magnetic order in half, and typically differed by a factor of two in the rest."}, "notes": ["The remaining notes are on the crystal's structure and ground state.", "r²SCAN puts the magnetic metals Cr, Fe and Co too low in energy beside many of their compounds, so one that has been made can seem unstable, most of all where that element is among its competing phases.", "r²SCAN can give a metal moments that are too large, or that the real one lacks, and can choose the wrong order."], "structure": {"cell": {"a": 7.018}, "sites": [["Cr", "4a", 0, 0, 0], ["Ni", "4b", 0.5, 0.5, 0.5], ["Ni", "24d", 0, 0.25, 0.25]], "relaxed_in": "r²SCAN", "starting_structure": "a calculated one from the Alexandria database"}, "values": {"log_moment_slope_with_log_volume": 1.26, "hydrostatic_bulk_modulus_GPa": 202}, "ground_state": {"method": "r²SCAN", "program": "dft", "energy_above_hull_meV_per_atom": 37, "magnetic_order": "ferromagnetic"}, "notes_on_the_results": {"notes": ["With 2% less and more volume (steps of 0.02 in ln V), and the shape and atoms relaxed, in the same magnetic order, the pressure changes by +4.26 and −3.84 GPa, which is a bulk modulus of 202 GPa.", "The integral of the spin density's size, which is 1.02 μB per atom, changes by −2.44% when squeezed and by +2.61% when stretched, so d ln m/d ln V is 1.26. The net moment changes by −0.163 and +0.177 μB per formula unit."]}, "run_times": {"this_property": ["r²SCAN relaxation in a fixed cell, 3 runs (8 atoms, 1,024 k-points, spin-polarised, 1 step): 9 to 11 s each on 16 vCPUs (Intel Xeon), summing to 31 s."]}}